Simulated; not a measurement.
{"formula": "Ba3Al2P4", "space_group": "Pnma", "property": "Raman spectrum", "method": {"name": "harmonic modes at Γ, from force constants by displacements in r²SCAN+rVV10, and Born charges and Raman tensors by perturbation theory in r²SCAN, with Placzek's formula for a powder's areas at 532 nm and 300 K, off resonance", "program": "The DFT code, with our own scripts for the modes, their symmetries and their areas", "known_error": "In our tests on 40 insulators, half of 110 measured Raman lines were met within 1.4%, and nine in ten within 7%; the line of largest area was the one that is measured strongest in 8 of 10 crystals (whose spectra we took from memory), and no efficiency was set against a measured one."}, "notes": ["Strongest means of largest area. Widths aren't calculated, and a narrow line may stand taller.", "Only a few kinds of bond are examined in naming a mode's motion, so it may also stretch others.", "The remaining notes are on the crystal's structure and ground state.", "The gap in r²SCAN+rVV10 is typically 20 to 30% too narrow, by our tests."], "caution": "Some of these results are doubtful; see the notes after them.", "structure": {"cell": {"a": 7.264, "b": 11.532, "c": 11.602}, "sites": [["Ba", "4c", 0.0963, 0.25, 0.2341], ["Ba", "8d", 0.0784, 0.0772, 0.8614], ["Al", "8d", 0.0582, 0.125, 0.536], ["P", "4c", 0.3074, 0.25, 0.4721], ["P", "4c", 0.4096, 0.25, 0.8308], ["P", "8d", 0.1531, 0.5568, 0.6128]], "relaxed_in": "r²SCAN+rVV10", "starting_structure": "a calculated one from the Materials Project"}, "values": {"lines_allowed_by_symmetry": 54, "strongest_line_cm-1": 97, "strongest_line_percent_of_area": 13, "strongest_line_efficiency_1e-9_per_cm_per_sr": 460, "total_efficiency_1e-9_per_cm_per_sr": 3600, "lines": [{"frequency_cm-1": 46, "symmetry": "B1g", "area_percent_of_strongest": null, "kinetic_energy_and_motion": "Ba 96%"}, {"frequency_cm-1": 49, "symmetry": "Ag", "area_percent_of_strongest": null, "kinetic_energy_and_motion": "Ba 92%"}, {"frequency_cm-1": 57, "symmetry": "B3g", "area_percent_of_strongest": 11, "kinetic_energy_and_motion": "Ba 97%"}, {"frequency_cm-1": 58, "symmetry": "Ag", "area_percent_of_strongest": 10, "kinetic_energy_and_motion": "Ba 97%"}, {"frequency_cm-1": 65, "symmetry": "B3g", "area_percent_of_strongest": "<1", "kinetic_energy_and_motion": "Ba 97%"}, {"frequency_cm-1": 66, "symmetry": "B2g", "area_percent_of_strongest": 50, "kinetic_energy_and_motion": "Ba 87%"}, {"frequency_cm-1": 66, "symmetry": "B1g", "area_percent_of_strongest": 40, "kinetic_energy_and_motion": "Ba 97%"}, {"frequency_cm-1": 73, "symmetry": "B2g", "area_percent_of_strongest": 16, "kinetic_energy_and_motion": "Ba 95%"}, {"frequency_cm-1": 79, "symmetry": "B3g", "area_percent_of_strongest": "<1", "kinetic_energy_and_motion": "Ba 99%"}, {"frequency_cm-1": 80, "symmetry": "Ag", "area_percent_of_strongest": 21, "kinetic_energy_and_motion": "Ba 94%"}, {"frequency_cm-1": 87, "symmetry": "B1g", "area_percent_of_strongest": 4, "kinetic_energy_and_motion": "Ba 96%"}, {"frequency_cm-1": 87, "symmetry": "B2g", "area_percent_of_strongest": "<1", "kinetic_energy_and_motion": "Ba 90%"}, {"frequency_cm-1": 89, "symmetry": "Ag", "area_percent_of_strongest": 13, "kinetic_energy_and_motion": "Ba 98%"}, {"frequency_cm-1": 95, "symmetry": "B3g", "area_percent_of_strongest": "<1", "kinetic_energy_and_motion": "Ba 98%"}, {"frequency_cm-1": 96, "symmetry": "B1g", "area_percent_of_strongest": 2, "kinetic_energy_and_motion": "Ba 98%"}, {"frequency_cm-1": 97, "symmetry": "Ag", "area_percent_of_strongest": 100, "kinetic_energy_and_motion": "Ba 89%"}, {"frequency_cm-1": 104, "symmetry": "B2g", "area_percent_of_strongest": "<1", "kinetic_energy_and_motion": "Ba 92%"}, {"frequency_cm-1": 107, "symmetry": "B2g", "area_percent_of_strongest": 8, "kinetic_energy_and_motion": "Ba 89%"}, {"frequency_cm-1": 145, "symmetry": "Ag", "area_percent_of_strongest": 18, "kinetic_energy_and_motion": "P 94%"}, {"frequency_cm-1": 150, "symmetry": "B1g", "area_percent_of_strongest": 10, "kinetic_energy_and_motion": "P 92%"}, {"frequency_cm-1": 151, "symmetry": "B3g", "area_percent_of_strongest": 12, "kinetic_energy_and_motion": "P 85%"}, {"frequency_cm-1": 155, "symmetry": "B2g", "area_percent_of_strongest": 3, "kinetic_energy_and_motion": "P 91%"}, {"frequency_cm-1": 156, "symmetry": "B1g", "area_percent_of_strongest": 60, "kinetic_energy_and_motion": "P 75%, Al 21%"}, {"frequency_cm-1": 158, "symmetry": "Ag", "area_percent_of_strongest": 33, "kinetic_energy_and_motion": "P 64%, Al 27%"}, {"frequency_cm-1": 162, "symmetry": "B2g", "area_percent_of_strongest": 14, "kinetic_energy_and_motion": "P 58%, Al 27%"}, {"frequency_cm-1": 164, "symmetry": "B3g", "area_percent_of_strongest": 11, "kinetic_energy_and_motion": "P 78%, Al 18%"}, {"frequency_cm-1": 176, "symmetry": "Ag", "area_percent_of_strongest": 7, "kinetic_energy_and_motion": "P 56%, Al 34%"}, {"frequency_cm-1": 177, "symmetry": "B1g", "area_percent_of_strongest": 8, "kinetic_energy_and_motion": "P 53%, Al 46%"}, {"frequency_cm-1": 178, "symmetry": "B3g", "area_percent_of_strongest": 2, "kinetic_energy_and_motion": "P 54%, Al 45%"}, {"frequency_cm-1": 183, "symmetry": "B2g", "area_percent_of_strongest": "<1", "kinetic_energy_and_motion": "P 55%, Al 33%"}, {"frequency_cm-1": 199, "symmetry": "B3g", "area_percent_of_strongest": 5, "kinetic_energy_and_motion": "P 55%, Al 44%"}, {"frequency_cm-1": 204, "symmetry": "B1g", "area_percent_of_strongest": 18, "kinetic_energy_and_motion": "P 49%, Al 48%"}, {"frequency_cm-1": 205, "symmetry": "Ag", "area_percent_of_strongest": 71, "kinetic_energy_and_motion": "P 94%"}, {"frequency_cm-1": 224, "symmetry": "B2g", "area_percent_of_strongest": 16, "kinetic_energy_and_motion": "P 90%"}, {"frequency_cm-1": 238, "symmetry": "B2g", "area_percent_of_strongest": 10, "kinetic_energy_and_motion": "P 83%, Al 15%"}, {"frequency_cm-1": 243, "symmetry": "Ag", "area_percent_of_strongest": 24, "kinetic_energy_and_motion": "P 83%, Al 16%"}, {"frequency_cm-1": 258, "symmetry": "B2g", "area_percent_of_strongest": 16, "kinetic_energy_and_motion": "P 70%, Al 27%"}, {"frequency_cm-1": 259, "symmetry": "Ag", "area_percent_of_strongest": 6, "kinetic_energy_and_motion": "P 72%, Al 26%"}, {"frequency_cm-1": 289, "symmetry": "B1g", "area_percent_of_strongest": 9, "kinetic_energy_and_motion": "P 53%, Al 46%; stretches Al–P"}, {"frequency_cm-1": 293, "symmetry": "B3g", "area_percent_of_strongest": "<1", "kinetic_energy_and_motion": "P 52%, Al 47%; stretches Al–P"}, {"frequency_cm-1": 298, "symmetry": "B3g", "area_percent_of_strongest": 5, "kinetic_energy_and_motion": "P 50%, Al 49%; stretches Al–P"}, {"frequency_cm-1": 302, "symmetry": "B1g", "area_percent_of_strongest": 4, "kinetic_energy_and_motion": "Al 53%, P 47%; stretches Al–P"}, {"frequency_cm-1": 304, "symmetry": "Ag", "area_percent_of_strongest": 5, "kinetic_energy_and_motion": "P 58%, Al 42%; stretches Al–P"}, {"frequency_cm-1": 305, "symmetry": "B2g", "area_percent_of_strongest": 8, "kinetic_energy_and_motion": "P 56%, Al 44%; stretches Al–P"}, {"frequency_cm-1": 338, "symmetry": "B3g", "area_percent_of_strongest": "<1", "kinetic_energy_and_motion": "P 78%, Al 22%; stretches Al–P"}, {"frequency_cm-1": 338, "symmetry": "B2g", "area_percent_of_strongest": 3, "kinetic_energy_and_motion": "P 85%; stretches Al–P"}, {"frequency_cm-1": 340, "symmetry": "Ag", "area_percent_of_strongest": 58, "kinetic_energy_and_motion": "P 86%; stretches Al–P"}, {"frequency_cm-1": 343, "symmetry": "B1g", "area_percent_of_strongest": 7, "kinetic_energy_and_motion": "P 81%, Al 18%; stretches Al–P"}, {"frequency_cm-1": 379, "symmetry": "Ag", "area_percent_of_strongest": 14, "kinetic_energy_and_motion": "Al 61%, P 39%; stretches Al–P"}, {"frequency_cm-1": 384, "symmetry": "B2g", "area_percent_of_strongest": 3, "kinetic_energy_and_motion": "Al 58%, P 42%; stretches Al–P"}, {"frequency_cm-1": 386, "symmetry": "B3g", "area_percent_of_strongest": 17, "kinetic_energy_and_motion": "Al 61%, P 39%; stretches Al–P"}, {"frequency_cm-1": 395, "symmetry": "B1g", "area_percent_of_strongest": 3, "kinetic_energy_and_motion": "Al 60%, P 39%; stretches Al–P"}, {"frequency_cm-1": 425, "symmetry": "B2g", "area_percent_of_strongest": 5, "kinetic_energy_and_motion": "Al 68%, P 32%; stretches Al–P"}, {"frequency_cm-1": 432, "symmetry": "Ag", "area_percent_of_strongest": 19, "kinetic_energy_and_motion": "Al 68%, P 32%; stretches Al–P"}], "optical_modes_by_where_symmetry_allows_them": {"Raman": "15Ag + 12B1g + 15B2g + 12B3g", "infrared": "14B1u + 11B2u + 14B3u", "neither Raman nor infrared": "12Au"}, "mean_electronic_permittivity": 7.83}, "ground_state": {"method": "r²SCAN+rVV10", "program": "dft", "energy_above_hull_meV_per_atom": 0, "magnetic_order": "none"}, "notes_on_the_results": {"notes": ["Its lines under 50 cm⁻¹ aren't counted among the strongest, in the shares or in the efficiencies. They lie close to the laser's own line, and their areas go nearly as the inverse square of an unsure frequency. As calculated, and in percent of the strongest line above 50 cm⁻¹, those areas are 16 at 46 and 18 at 49 cm⁻¹.", "The line at 205 cm⁻¹ is 71% as strong as the strongest, so the calculation's error could make them change places.", "In the vibration at 97 cm⁻¹, with the largest move of an atom taken as 0.1 Å, the first-order changes of length include −0.04 to +0.08 Å for Ba–P (3.14 to 3.52 Å long, and changing most at 3.23).", "For the three strongest lines above 50 cm⁻¹, the sites with at least 15% of the kinetic energy are: Ba2 (89%) in the Ag line at 97 cm⁻¹; P2 (49%) and P1 (33%) in the Ag line at 205 cm⁻¹; P3 (38%), P1 (36%) and Al (21%) in the B1g line at 156 cm⁻¹. An element's sites are numbered in the structure's order.", "With a least direct gap of only 1.60 eV in r²SCAN+rVV10, the Raman strengths are rough, and in our test a gap of 1.2 eV gave ZnO the wrong strongest line. They grow fast as a gap narrows, so any error in the gap shows in them, and a laser of 2.33 eV that is near the real gap, or above it, gives other strengths, by resonance.", "A separate calculation of its harmonic spectrum, by frozen waves, found no imaginary mode at its own wavevectors.", "The remaining notes are on the crystal's structure and ground state.", "An estimate puts this formula's other structure higher. It rests on a stored DFT result in the DFT code's r²SCAN, shifted by a fit to the scale of the DFT code's r²SCAN+rVV10. Only the shift depends on a structure that a learned potential relaxed."]}, "run_times": {"this_property": ["r²SCAN+rVV10 finite-difference Γ-point phonons with their ground state (36 atoms, 16 k-points): 4.9 min on 16 vCPUs (AMD EPYC).", "r²SCAN DFPT permittivity and Born charges with their ground state (36 atoms, 16 k-points, further k-points of its own for the field's response): 91 s on 16 vCPUs (AMD EPYC).", "r²SCAN DFPT Raman tensors and χ⁽²⁾ with their ground state (36 atoms, 16 k-points, 36-point k-mesh for the density and further k-points of its own for the field's response): 8.1 min on 16 vCPUs (AMD EPYC).", "Together these used 3.9 vCPU-hours."]}}